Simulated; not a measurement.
{"formula": "LaCe2PbSn6", "space_group": "Cmmm", "property": "electric field gradients and quadrupole couplings", "method": {"name": "r²SCAN", "program": "dft", "known_error": "In our tests on 74 crystals, none a known magnet or with a U, 83 quadrupole couplings lay typically 10% from the measured ones, but small ones can be far off, and in four salts with nearly degenerate d orbitals Fe's Mössbauer splittings were mostly 1.6 to 3 times too large."}, "notes": ["The gradients are for atoms at rest. Vzz is the tensor's principal value of largest size. A coupling is the size of eQVzz/h, for the isotope's tabulated quadrupole moment Q (Stone, IAEA, INDC(NDS)-0833, 2021). A site's number counts its element's sites in the structure's order.", "Spin–orbit coupling is left out, which can move the gradients at and beside Ce, Pb and Sn. In our tests it moved some heavy elements' by next to nothing, and Bi's in Bi₂Se₃ by over half.", "We haven't compared a gradient at Pb with measurement, so the known error doesn't cover it.", "The gradients are those of the magnetic state, whose order, uneven filling of the orbitals or slight distortion can give a site a gradient or an asymmetry that the structure's symmetry forbids. Where it makes a site's atoms differ, the largest is given. An NQR line leaves out the hyperfine field of that order, which would split it.", "The remaining notes are on the crystal's structure and ground state.", "r²SCAN leaves the 4f electron of trivalent Ce at the Fermi level, which can make an insulator a metal. A partly filled 4f shell has several states in r²SCAN, and a calculation can end in one that is up to 0.1 eV per atom above the lowest.", "r²SCAN can give a metal moments that are too large, or that the real one lacks, and can choose the wrong order."], "caution": "Some of these results are doubtful; see the notes after them.", "structure": {"cell": {"a": 4.592, "b": 26.324, "c": 4.692}, "sites": [["La", "2a", 0, 0, 0], ["Ce", "4i", 0, 0.1854, 0], ["Pb", "2c", 0.5, 0, 0.5], ["Sn", "4i", 0, 0.4036, 0], ["Sn", "4j", 0, 0.0977, 0.5], ["Sn", "4j", 0, 0.2876, 0.5]], "relaxed_in": "r²SCAN", "starting_structure": "a calculated one from the Open Quantum Materials Database"}, "values": {"sites": {"La": {"Vzz_1e21_V_per_m2": 2.39, "asymmetry": 0.84, "Vzz_axis": "along b", "isotope": "139La", "quadrupole_coupling_size_MHz": 11.9, "highest_NQR_line_MHz": 2.35}, "Ce": {"Vzz_1e21_V_per_m2": null}, "Pb": {"Vzz_1e21_V_per_m2": 44.5, "asymmetry": 0.01}, "Sn1": {"Vzz_1e21_V_per_m2": 19.4, "asymmetry": 0.55}, "Sn2": {"Vzz_1e21_V_per_m2": 17.3, "asymmetry": 0.51}, "Sn3": {"Vzz_1e21_V_per_m2": -18.9, "asymmetry": 0.81}}}, "ground_state": {"method": "r²SCAN", "program": "dft", "energy_above_hull_meV_per_atom": 18, "magnetic_order": "antiferromagnetic", "kind_of_order_is_decided_in_this_method": false}, "notes_on_the_results": {"notes": ["In 10²¹ V/m², Vzz comes out as +1.84 (asymmetry 0.64) at Ce. That isn't given as a value, since the f shell may be partly filled, and this calculation can't be relied on for which of its orbitals are filled.", "At Pb, Sn1, Sn2 and Sn3, a coarser mesh of k-points may change the gradient by up to a quarter, or by 0.04 × 10²¹ V/m² where it is small.", "Where the asymmetry is near 1, Vzz's sign and axis say little.", "The remaining notes are on the crystal's structure and ground state.", "The magnetic order is undecided, since the lowest states are too close to rank with confidence."]}, "run_times": {"this_property": ["r²SCAN single point with electric field gradients, 2 runs (20 atoms, spin-polarised): 4.2 min (180 k-points) and 5.4 min (384 k-points) on 16 vCPUs (Intel Xeon)."]}}